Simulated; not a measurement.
{"formula": "Li2O", "space_group": "Pnma", "property": "point defect", "of": {"defect": "Cu on Li's site", "site": ["Li", "4c", 0.141, 0.25, 0.5799]}, "method": {"name": "r²SCAN supercell at one k-point, searched from several starting structures in PBEsol, corrected for its size, and set against HSE06's band edges", "program": "VASP 6.6.1, with our DFT code for the band edges and the permittivity, and pydefect 0.10.1 for the correction", "known_error": "Twenty-nine levels of Ti to Cu, nearly all in tetrahedral semiconductors, were 0.2 eV from measured ones on average, but both in gaps of over 3.5 eV were 0.8 too high; formation energies were 0.5 eV off for Schottky and Frenkel pairs, nearly all in halides, and a like calculation of neutral oxygen vacancies was 0.8 eV off."}, "notes": ["Each charge's spin was chosen at a k-point that splits degenerate levels, and in PBEsol unless another came close there, so a higher one may be the true one. An electron that might trap itself beside it wasn't sought. Only the nearest neighbours are listed, so longer bonds may be left out.", "The remaining notes are on the crystal's structure and ground state.", "The gap in r²SCAN is typically 20 to 30% too narrow, by our tests."], "caution": "Some of these results are doubtful; see the notes after them.", "values": {"stable_charges": null, "transition_levels": null, "formation_energy_with_fermi_level_at_valence_band_top_eV": null, "formation_energy_with_fermi_level_in_mid_gap_eV": null}, "structure": {"cell": {"a": 5.054, "b": 3.089, "c": 5.813}, "sites": [["Li", "4c", 0.011, 0.25, 0.159], ["Li", "4c", 0.141, 0.25, 0.5799], ["O", "4c", 0.2541, 0.25, 0.9005]], "relaxed_in": "r²SCAN", "starting_structure": "a calculated one from the Materials Cloud three-dimensional crystals database, as copied in the data set Massive Atomic Diversity"}, "ground_state": {"method": "r²SCAN", "program": "our DFT code", "energy_above_hull_meV_per_atom": 89, "magnetic_order": "none"}, "notes_on_the_results": {"notes": ["Charges from +2 to −4 were calculated, in a supercell of 96 atoms whose images lie 9.9 Å apart. There, at one mean-value k-point, away from Γ, VASP relaxed 28 defect structures with PBEsol, and then, with r²SCAN, the best at each charge that the defect held. A relaxation stops, often at its first step in the second functional, once it is predicted to gain under 4 meV more in the first or 8 meV in the second, and that gain is counted. One that runs out of steps may have up to 50 meV left. The size correction (after Kumagai and Oba) uses a static permittivity of 11.6 to 14.8 by axis. Of two sites it is on the one that is lowest at a charge of 0, by 0.08 eV in PBEsol. Its other charges were started only there, and on another site its levels may differ.", "The band edges are HSE06's, by our DFT code, 7.5 eV apart. Aligned by the mean electrostatic potential, HSE06's valence-band top lies 0.83 eV below r²SCAN's, and its conduction-band bottom 0.07 eV above r²SCAN's, whose gap is 6.59 eV with the supercell's settings. Unless it is said below, a deep level stays put while those edges move, so its depth changes by that edge's shift.", "The defect's levels aren't settled, since at a charge of −4 the whole cell rearranged. Started from the same rearrangement, the perfect supercell gains nothing that matters in PBEsol, so the rearrangement is the defect's own, and reaches too far for this cell.", "The study goes on without counting those runs of the defect, so none of the numbers below is settled. As the Fermi level rises through the gap, the defect's charge goes from +2 to +1, then 0, then −2, then −3, then −4. (+2/+1) lies 0.73 eV above the valence-band top and 6.75 eV below the conduction-band bottom. (+1/0) lies 1.96 eV above the valence-band top and 5.53 eV below the conduction-band bottom. (0/−2) lies 5.70 eV above the valence-band top and 1.79 eV below the conduction-band bottom. It takes more than one electron at once (negative U), and there the charge −1 lies 0.30 eV higher. (−2/−3) lies 6.75 eV above the valence-band top and 0.74 eV below the conduction-band bottom. (−3/−4) lies 6.85 eV above the valence-band top and 0.64 eV below the conduction-band bottom.", "At a charge of 0, it has 4 O at 2.01 to 2.09 Å and 7 Li at 2.32 to 2.41 Å, where Li had 4 O at 1.95 Å and 7 Li at 2.30 to 2.39 Å. At a charge of +1, with one unpaired electron and 60% of the atoms' spin on one Cu, it has 4 O at 1.88 to 2.08 Å and 5 Li at 2.36 to 2.50 Å, where Li had 4 O at 1.95 Å and 5 Li at 2.30 to 2.33 Å. At a charge of +2, with two unpaired electrons and 42% of the atoms' spin on one Cu, it has 4 O at 1.86 to 1.95 Å and 4 Li at 2.48 Å, where Li had 4 O at 1.95 Å and 5 Li at 2.30 to 2.33 Å (of which 1 Li is now 2.54 Å away). At a charge of −2, it has 8 Li at 2.25 to 2.54 Å and 4 O at 2.35 to 2.62 Å, where Li had 4 O at 1.95 Å and 8 Li at 2.30 to 2.53 Å, and 2 O atoms have moved 0.7 to 0.8 Å away from the defect's site. At a charge of −3, with one unpaired electron and 41% of the atoms' spin on one Cu and two Li, it has 1 O at 2.00 Å and 7 Li at 2.15 to 2.36 Å, where Li had 4 O at 1.95 Å and 7 Li at 2.30 to 2.39 Å (of which 3 O are now 2.84 to 3.00 Å away), and lies 0.9 Å off the site, and one O atom has moved 1.0 Å away from the defect's site.", "Formation energy, not settled: 1.59 eV with the Fermi level in mid-gap (−1.11 eV at the valence-band top and −3.36 eV at the conduction-band bottom), under the conditions of growth that favour the defect most, with chemical potentials, counted from the elements at 0 K, of −0.31 eV for Cu and −1.95 eV for Li, in equilibrium with solid Li₃CuO₂ from Alexandria. Where the energy is below zero, the defect would form until it had moved the Fermi level.", "At a charge of −2 the defect can capture a hole from the valence-band top, which frees 5.40 eV. Its luminescence isn't settled, since its levels aren't, so these numbers are only for information. The atoms then move, by 2.9 amu^½ Å in mass-weighted distance, and give 1.50 eV to phonons, so the emission peaks at 3.90 eV. Of that relaxation, 0.55 eV is the correction for the cell's size, mostly for the ions' polarisation beyond it. The motion and its forces are only those within the cell. By the forces that set off that motion, the phonons' mean energy is 61 meV, and so the Huang–Rhys factor is 25. That makes the band 0.71 eV wide at half its height in the cold, and 0.78 eV at 300 K. The two states' parabolas cross 2.5 eV up, which is the classical barrier to capture without light. Any error in HSE06's gap passes into these energies. This capture is at the level (−1/−2), 5.40 eV above the valence-band top and 2.09 eV below the conduction-band bottom. That isn't among the levels above, since the state at a charge of −1 misses being stable by 0.30 eV where it comes nearest. In that state, with one unpaired electron and 53% of the atoms' spin on one Cu and two O, it has 4 O at 2.22 to 2.30 Å and 8 Li at 2.27 to 2.58 Å, where Li had 4 O at 1.95 Å and 8 Li at 2.30 to 2.53 Å.", "At a charge of −4 at least one starting structure didn't settle, or rearranged the whole cell, and is left out. Where Cu has a partly filled d or f shell, its levels are less sure, since r²SCAN misplaces such a shell.", "These further numbers aren't settled. Another state at a charge of −4 isn't counted, since the whole cell rearranged. If it is counted, then by r²SCAN's own states, at +2, +1, 0, −1, −2, −3 and −4, (−2/−4) lies 1.11 eV below the conduction-band bottom.", "The remaining notes are on the crystal's structure and ground state.", "The crystal lies 89 meV per atom above another structure of this formula, a measured one (COD 4121514) in space group Fm-3m."]}, "run_times": {"this_property": ["Our DFT code, r²SCAN single point (12 atoms, 108 k-points): 5 s on 4 vCPUs (AMD EPYC).", "Our DFT code, HSE06 single point (12 atoms, 72 k-points): 8 s on 16 vCPUs (AMD EPYC).", "Our DFT code, r²SCAN single point with band energies (12 atoms, 250 k-points, bands at 4 k-points): 6 s on 4 vCPUs (AMD EPYC).", "Our DFT code, r²SCAN DFPT Γ-point phonons, permittivity and Born charges with their ground state (12 atoms, 108 k-points, further k-points of its own for the field's response): 8 s on 16 vCPUs (AMD EPYC).", "pydefect, finite-size charge corrections, 33 runs: 2 to 4 s each on 4 vCPUs, summing to 74 s.", "Its runs, timed or not, include those on the perfect crystal, and any on an element, but not those behind its hull of competing phases."]}}